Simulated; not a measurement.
{"formula": "BaPtBi", "space_group": "P6_3/mmc", "property": "magnetic ground state among collinear orders", "method": {"name": "r²SCAN+rVV10", "program": "dft", "known_error": "On metals with no moment on V to Ni or in an f shell in our tests, it told rightly whether a magnet has a net moment or is an antiferromagnet in 4 of 7, gave moments to 7 of 18 that have no magnetic order, and made weak magnets' moments several times too large. Its competing phases and elements may have used any of our builds. Put on one zero, their energies agreed within 0.13 meV per atom in nine of ten, but about one magnetic run in fifty ended in another state."}, "notes": ["The moments are spins alone, and a site's is that within a sphere whose radius is about 0.4 of its atom's shortest bond.", "The values with spin–orbit coupling rest on a further run, with no atom moved and the spins started along c. All the others leave it out."], "caution": "Some of these results are doubtful; see the notes after them.", "structure": {"cell": {"a": 4.698, "c": 9.689}, "sites": [["Ba", "2a", 0, 0, 0], ["Pt", "2c", "1/3", "2/3", 0.25], ["Bi", "2d", "1/3", "2/3", 0.75]], "relaxed_in": "r²SCAN+rVV10", "starting_structure": "a calculated one from the Alexandria database"}, "values": {"magnetic_order": "ferromagnetic", "kind_of_order_is_decided_in_this_method": false, "net_moment_μB_per_formula_unit": 0.26, "magnetisation_T": 0.032, "site_moments_μB": {"Pt": 0.09, "Bi": 0.04}, "spin_polarisation_at_fermi_level_percent": -48, "with_spin_orbit": {"net_spin_moment_μB_per_formula_unit": 0.15}, "without_it_on_the_same_k_points": {"net_spin_moment_μB_per_formula_unit": 0.38}, "list_of_orders": [{"order": "parallel spins", "energy_meV_per_magnetic_atom": -2.8}, {"order": "no moments", "energy_meV_per_magnetic_atom": 0}]}, "ground_state": {"method": "r²SCAN+rVV10", "program": "dft", "energy_above_hull_meV_per_atom": 22}, "notes_on_the_results": {"notes": ["By their coarse meshes of k-points, the list's energies can be several meV off.", "The polarisation is averaged over about 0.1 eV, and is negative since it favours the minority spin.", "Another structure of this formula, one built by analogy with a form of BaPtSb, in space group P-6m2, lies 12 meV per atom below the crystal.", "The magnetic order is undecided, since the lowest states are too close to rank with confidence. The values are for one of them. DFT often gives a metal weak moments that the real one lacks, so this one's may not be real.", "No state is clearly lower than this one, of those found from seven collinear starts. The list's distances and energies, per Pt, are from rougher runs with fewer k-points, on the structure relaxed from parallel spins. With the full k-points, and relaxed only where that promised a gain, the best other state lies 3.5 meV per Pt higher. One rougher run, whose opposed spins are slight within the atomic spheres, ended 0.3 meV per Pt below parallel spins, and isn't counted among the other states.", "Its states at the Fermi level have no value with spin–orbit coupling, since the ground state and the further runs with it and without it don't all have the same net moment, which may or may not be the coupling's doing."]}}